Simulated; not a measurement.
{"formula": "Ta2Nb4C3S3", "space_group": "C2/c", "property": "orbital make-up of the electronic states", "method": {"name": "r²SCAN, with Löwdin's projections of the states", "program": "our DFT code", "known_error": "In our tests on 61 crystals, our DFT code and VASP agreed within 0.05 eV on a centre and 1 point on a share nine times in ten, but another choice of orbitals often changes a share by 10 to 60% of itself, and typically moves a centre by 0.1 eV, or by 0.3 for an early metal's d and 0.7 for a metal's p."}, "notes": ["Our DFT code projects the states on free atoms' orbitals, made orthogonal by Löwdin's method, and our own script averages over energy, so counts and shares are approximate.", "A shell's centre is the mean energy of the middle 80% of its filled states, over all its element's atoms, and its marks are the means around their 10% and 90% points. Its count includes its share of the bonds, so a formally empty shell has one too.", "Energies are from the Fermi level, and states are counted down to −17 eV. A shell may have gaps between its marks, so its centre is a mean and needn't be a level. Weight in a distant band can pull a mark far out, and the centre too.", "Densities of states are of both spins, and are converged to about 5%, except beside narrow peaks and in dips. Those at the Fermi level are averaged over about 0.1 eV, so beside a steep edge they take in its tail.", "The rest of the states lies in shells that aren't named, such as most elements' outer s, or in no orbital, as between the atoms. Most metals' empty p shells aren't projected on, so their neighbours' counts and shares take in part of that weight.", "These states are calculated without spin–orbit coupling, which would split Ta 5d."], "structure": {"cell": {"a": 9.971, "b": 5.762, "c": 11.976, "beta": 106.03}, "sites": [["Ta", "8f", 0.0572, 0.0876, 0.9075], ["Nb", "8f", 0.1147, 0.426, 0.0946], ["Nb", "8f", 0.2138, 0.4121, 0.4054], ["C", "4c", 0.25, 0.25, 0], ["C", "8f", 0.0798, 0.239, 0.5001], ["S", "4e", 0, 0.5858, 0.25], ["S", "8f", 0.1655, 0.0825, 0.2495]], "relaxed_in": "r²SCAN", "starting_structure": "a calculated one from the Open Quantum Materials Database"}, "values": {"filled_shells": {"Ta 5d": {"electrons_per_atom": 3.8, "centre_eV": -4.63, "lower_mark_eV": null, "upper_mark_eV": -0.9}, "Nb 4d": {"electrons_per_atom": 4.1, "centre_eV": -4.11, "lower_mark_eV": null, "upper_mark_eV": -0.7}, "C 2p": {"electrons_per_atom": 3.2, "centre_eV": -5.19, "lower_mark_eV": -7.0, "upper_mark_eV": -3.7}, "S 3p": {"electrons_per_atom": 4.6, "centre_eV": -5.87, "lower_mark_eV": -7.8, "upper_mark_eV": -3.4}}, "states_at_the_fermi_level_per_eV_per_atom": 0.43, "mean_states_per_eV_per_atom_in_ranges_from_the_fermi_level": {"−1.5 to 0 eV": 0.3, "−0.3 to 0 eV": 0.37, "0 to 0.3 eV": 0.45, "0 to 1.5 eV": 0.68}, "shares_at_the_fermi_level_percent": {"Nb 4d": 59, "Ta 5d": 24, "S 3p": 7, "C 2p": 5, "the rest": 6}, "states_at_the_fermi_level_per_eV_per_atom_of_its_element": {"Ta 5d": 0.61, "Nb 4d": 0.76, "C 2p": 0.081, "S 3p": 0.11}}, "ground_state": {"method": "r²SCAN", "program": "our DFT code", "energy_above_hull_meV_per_atom": 62, "magnetic_order": "none"}, "notes_on_the_results": {"notes": ["Part of Ta 5d lies far down, among the s bands, which pull its lower mark down to −10.4 eV, so that isn't given as a value.", "Part of Nb 4d lies far down, among the s bands, which pull its lower mark down to −9.7 eV, so that isn't given as a value.", "Within 1.5 eV of the Fermi level the density of states, per eV and atom and averaged over about 0.1 eV, is highest (1.03) at +1.45 eV. Within 1.5 eV of the Fermi level it is lowest (0.26) at −0.40 eV."]}, "run_times": {"this_property": ["Our DFT code, r²SCAN single point with density of states (24 atoms, 147 k-points, 1,014-point k-mesh for the density of states): 2.9 min on 16 vCPUs (Intel Xeon)."]}}